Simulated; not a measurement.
{"formula": "Rb2Hg2SnTe4", "space_group": "C2/m", "property": "point defect", "of": {"defect": "Hg vacancy"}, "method": {"name": "HSE06 supercell at one k-point, with the atoms held where r²SCAN+rVV10 left them after a search in PBEsol, and corrected for its size", "program": "VASP 6.6.1, with our DFT code for the band gap and the permittivities, and pydefect 0.10.1 for the correction"}, "notes": ["Charges from +2 to −2 were calculated, in a supercell of 54 atoms whose images lie 12.1 Å apart. There, at one mean-value k-point, away from Γ, VASP relaxed 29 defect structures with PBEsol, and then, with r²SCAN+rVV10, the best at each charge that the defect held. A relaxation stops, often at its first step in the second functional, once it is predicted to gain under 4 meV more in the first or 8 meV in the second, and that gain is counted. One that runs out of steps may have up to 50 meV left. The size correction (after Kumagai and Oba) uses a static permittivity of 11 to 76 by axis.", "VASP then ran HSE06 on four of the defect's structures and on the perfect cell, with the atoms held. Those are the states that were stable in r²SCAN or might become so, and the hybrid hasn't tested any other charge. The valence-band top is the perfect cell's highest level, moved by r²SCAN's step from its k-point to the true top, and the gap of 0.7 eV is HSE06's by our DFT code. These values leave out spin–orbit coupling, which hardly changes the ground state's gap."], "caution": "Some of these results are doubtful; see the notes after them.", "values": {"host_band_gap_eV": 0.75, "stable_charges": null, "transition_levels": [{"charges": "0/-2", "above_valence_band_eV": null, "below_conduction_band_eV": null}]}, "structure": {"cell": {"a": 17.044, "b": 4.646, "c": 8.559, "beta": 109.46}, "sites": [["Rb", "4i", 0.1297, 0, 0.5712], ["Hg", "4i", 0.334, 0, 0.0225], ["Sn", "2a", 0, 0, 0], ["Te", "4i", 0.2006, 0, 0.1894], ["Te", "4i", 0.4922, 0, 0.2533]], "relaxed_in": "r²SCAN+rVV10", "starting_structure": "a calculated one from the Alexandria database"}, "ground_state": {"method": "r²SCAN+rVV10", "program": "our DFT code", "energy_above_hull_meV_per_atom": 28, "magnetic_order": "none"}, "notes_on_the_results": {"notes": ["A carrier that is widely spread in r²SCAN isn't shown to be localised in the hybrid. In so small a cell its exchange with itself and the size correction then make its level too deep, so that isn't settled. In our tests such acceptors came out 0.15 to 0.35 eV deeper than measured.", "A charge of +2 isn't counted, since its last carriers are probably the band's own, which only so small a cell holds near the defect.", "As the Fermi level rises through the gap, the defect's charge seems to go from +2 to 0, then −2. (+2/0) isn't settled, and came out 0.08 eV above the valence-band top and 0.66 eV below the conduction-band bottom. It takes more than one electron at once, and there the charge +1 lies at most 0.08 eV higher (which is what a free hole adds to the charge of 0), so the size of any negative U isn't known. (0/−2) isn't settled, and came out 0.22 eV above the valence-band top and 0.53 eV below the conduction-band bottom. It takes more than one electron at once, but there the charge −1 lies 0.04 eV higher, so near that a negative U isn't shown.", "Counting from the valence-band top, the study from r²SCAN+rVV10's energies, in the same gap, has (+2/0) not settled; (0/−1) not settled; (−1/−2) not settled. Not all of that study's levels are settled.", "At a charge of −2, its 4 nearest Te (at first 2.76 to 3.06 Å away) move by up to 0.2 Å outwards and 0.1 Å inwards. At a charge of 0, its 4 nearest Te (at first 2.76 to 3.06 Å away) move by up to 0.2 Å outwards and 0.1 Å inwards. At a charge of +2, one Te atom nearby moves 3.4 Å, into the empty site, and then has 3 Te at 2.86 to 2.98 Å.", "At a charge of 0 at least one starting structure didn't settle, or rearranged the whole cell, and is left out. At a charge of 0 or above, the vacancy's holes can bond the anions around it in many ways. So further starting structures brought those anions together, or moved one towards the empty site. The most promising new structures, if any, were also relaxed in r²SCAN+rVV10, and count where it finds them clearly lower. A still lower one isn't ruled out. That near the valence-band top, and at so high a charge, (+2/0) may not lie in the gap at all, given the error of the correction for the cell's size.", "At a charge of +2 it has in effect become Te on Hg's site beside a vacancy of Te. No barrier to that change was calculated, so a plain vacancy may persist, with other levels. Only the nearest neighbours are listed, so longer bonds may be left out.", "The remaining notes are on the crystal's structure and ground state.", "In r²SCAN+rVV10, a gap as narrow as this crystal's is often half the real one, or less."], "on_the_method": {"known_error": "This sort of defect wasn't checked systematically, but donors' levels deeper than 0.1 eV were 0.3 eV from measured ones on average, and anion vacancies' 0.5 eV."}}, "run_times": {"this_property": ["Our DFT code, r²SCAN single point, 2 runs (9 atoms): 14 s (36 k-points) and 34 s (135 k-points) on 4 vCPUs (Intel Xeon).", "Our DFT code, r²SCAN single point with band energies, 2 runs (9 atoms, 80 k-points): 13 s (bands at 63 k-points) and 17 s (bands at 142 k-points) on 16 vCPUs (Intel Xeon).", "Our DFT code, r²SCAN single point with band energies, 2 runs (9 atoms, 80 k-points): 36 s (bands at 4 k-points) and 46 s (bands at 30 k-points) on 4 vCPUs (Intel Xeon).", "Our DFT code, HSE06 single point with band energies (9 atoms, 72 k-points, bands at 7 k-points): 3.4 min on 32 vCPUs (Intel Xeon).", "Our DFT code, r²SCAN DFPT Γ-point phonons, permittivity and Born charges with their ground state (9 atoms, 80 k-points, 640-point k-mesh for the density and further k-points of its own for the field's response): 5.3 min on 16 vCPUs (Intel Xeon).", "Our DFT code, r²SCAN DFPT Γ-point phonons with their ground state (9 atoms, 288 k-points): 3.2 min on 16 vCPUs (Intel Xeon).", "pydefect, finite-size charge corrections, 35 runs: 2 to 4 s each on 4 vCPUs, summing to 81 s.", "Its runs, timed or not, include those on the perfect crystal, and the semilocal search for the defect's structures."]}}